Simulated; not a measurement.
{"formula": "Rh3BiH", "space_group": "Pm-3m", "property": "plasma frequency and Fermi velocity", "method": {"name": "r²SCAN", "program": "The DFT code and BoltzTraP2 26.3.1", "known_error": "In our tests on 28 metals, its plasma frequencies missed the measured ones by 13% in the median and were mostly too high, most of all in the magnets Fe and FeSn, at 1.7 and 2.6 times the measured."}, "notes": ["BoltzTraP2 interpolated the bands from 280 irreducible k-points. The sums over the Fermi surface are at 300 K, without spin–orbit coupling. The plasma frequency is Drude's, unscreened. All electrons are taken to have one mean free path λ, which isn't calculated. Correlations that make electrons heavier are left out."], "values": {"plasma_frequency_eV": 3.28, "rms_fermi_velocity_1e5_m_per_s": 2.95, "resistivity_times_mean_free_path_1e-16_ohm_m2": 14.3}, "structure": {"cell": {"a": 4.041}, "sites": [["Rh", "3c", 0, 0.5, 0.5], ["Bi", "1a", 0, 0, 0], ["H", "1b", 0.5, 0.5, 0.5]], "relaxed_in": "r²SCAN", "starting_structure": "a calculated one from the Open Quantum Materials Database"}, "ground_state": {"method": "r²SCAN", "program": "dft", "energy_above_hull_meV_per_atom": 0, "magnetic_order": "none"}, "notes_on_the_results": {"notes": ["On their own k-mesh, these sums have 0.62 states per eV and atom at the Fermi level."]}, "run_times": {"this_property": ["r²SCAN single point with band energies, 5 runs (5 atoms, 686 k-points): from 4 s (bands at 55 k-points) to 7 s (bands at 320 k-points) on 4 vCPUs (AMD EPYC), summing to 29 s.", "BoltzTraP2, band interpolation and Boltzmann transport, 3 runs (5 atoms, 5 bands): from 3 s (140 irreducible k-points) to 6 s (280 irreducible k-points) on 4 vCPUs (AMD EPYC), summing to 13 s.", "Together these used 2.8 vCPU-minutes."]}}